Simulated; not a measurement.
{"formula": "V2Rh3In", "space_group": "P4/mmm", "property": "magnetic moments under pressure", "method": {"name": "r²SCAN, from cells of slightly less and more volume with the shape and atoms relaxed, at 0 K", "program": "dft", "known_error": "In our tests of r²SCAN on three strongly magnetic metals, the net moment's fall with pressure was within 12% of the measured one in two of them, but three times too small in YFe₂, and in 29 crystals whose d ln m/d ln V was 1 or more, another meta-GGA found no magnetic order in half, and typically differed by a factor of two in the rest."}, "notes": ["r²SCAN can give V, Cr or Mn moments that are too large, or that the real metal lacks, and may then make it far too soft. In one test, on ten metals in which a third or more of the atoms were of those elements and had at least 1 μB, three bulk moduli were 24 to 43% below the measured ones, and the rest within 18%.", "The remaining notes are on the crystal's structure and ground state.", "r²SCAN can give a metal moments that are too large, or that the real one lacks, and can choose the wrong order."], "caution": "The crystal's structure or ground state is in some doubt; see the notes after the results.", "structure": {"cell": {"a": 2.858, "c": 10.728}, "sites": [["V", "2g", 0, 0, 0.1619], ["Rh", "1c", 0.5, 0.5, 0], ["Rh", "2h", 0.5, 0.5, 0.3121], ["In", "1b", 0, 0, 0.5]], "relaxed_in": "r²SCAN", "starting_structure": "a calculated one from the Alexandria database"}, "values": {"log_moment_slope_with_log_volume": 2.08, "hydrostatic_bulk_modulus_GPa": 203}, "ground_state": {"method": "r²SCAN", "program": "dft", "energy_above_hull_meV_per_atom": 38, "magnetic_order": "antiferromagnetic", "kind_of_order_is_decided_in_this_method": false}, "notes_on_the_results": {"notes": ["With 2% less and more volume (steps of 0.02 in ln V), and the shape and atoms relaxed, in the same magnetic order, the pressure changes by +4.28 and −3.85 GPa, which is a bulk modulus of 203 GPa. Each 1% of volume changes a by 0.34% and c by 0.33%.", "The integral of the spin density's size, which is 0.46 μB per atom, changes by −4.04% when squeezed and by +4.29% when stretched, so d ln m/d ln V is 2.08.", "The remaining notes are on the crystal's structure and ground state.", "The magnetic order is undecided, since the lowest states are too close to rank with confidence."]}, "run_times": {"this_property": ["r²SCAN relaxation in a fixed cell, 7 runs (6 atoms, 972 k-points, spin-polarised): from 9 s (1 step) to 31 s (3 steps) on 16 vCPUs, summing to 2.5 min."]}}